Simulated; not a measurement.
{"what": "Modifying a surface, as before an etch: added F, on bare Ru(0001)", "coverage": "4 F atoms in the cell, which is 5.3 per nm², or 1/3 for each (1×1) cell of the unreconstructed face", "series": "The coverage changes, through 1, 3, 4, 6, 9, 12 and 18 in the cell.", "method": "Plane-wave PAW DFT in our DFT code, with a smooth cutoff centred on 570 eV, a shifted 4×4 mesh, a dipole correction, and Gaussian smearing of 0.2 eV, extrapolated to zero. Slabs and gases were relaxed in r²SCAN+rVV10. RPBE and rev-vdW-DF2 are single points on the r²SCAN+rVV10 structures and lattice, and of those only rev-vdW-DF2 has dispersion. The cell keeps the untreated lattice, so a modified layer can be strained. Energies have no zero-point, thermal or spin–orbit terms, and none is a barrier. Each slab's energy had a search for lower electronic states, spin-polarised ones included. Each gas is the lowest of a few shapes, in each functional's own lowest spin, which needn't be the measured ground state.", "starting_surface": "Ru₆₀, over 75.6 Å². The slab was cut from the bulk crystal, with 5 atomic layers. The lowest 2 are held at the bulk's places.", "search": "Basin hopping with short anneals, on the learned potentials PET-MAD-XS and PET-MAD-S (1.6), which have no spin, tried 7,660 structures, with the added atoms on the surface, in its bonds and beneath it. The lowest structures with other added elements were also tried here, first on a learned potential. The structure shown was missed by this coverage's own search, and made from the lowest with another element in the added one's place. The surface's own atoms could move, but none was added or lost. A structure didn't count if a molecule had come off, if two like added atoms had bonded, if one lay among the held atoms, or if it stood over 6 Å above the starting top. DFT calculated 17 of them and relaxed 8, with PET-MAD-S choosing the optimiser's steps. DFT ranked them without spin, apart from the few that had a search for lower states. The lowest in this cell needn't be the real surface's form, nor one that it can reach.", "known_errors": "This kind's check against measurements passed for structures, and missed for energies and levels. In r²SCAN+rVV10, 25 bond lengths of adatoms on metals, Si and Ge were off by a mean 1.3% (0.03 Å), and the commonest site was right in all 30 layers, though for I on Ni(100) the lowest structure was a rebuilt one, and not the measured overlayer. It overbound H, O, Cl and I on metals by a mean 12% of the bond to the free atom (0.41 eV in 14 cases, against a mark of 8%), and by 28% in the four with a halogen. On those 14, rev-vdW-DF2 erred by 12% and RPBE by 5%. They take the lowest calculated coverage, which can be below the measured one. In r²SCAN+rVV10, eight changes of a work function, ionisation energy or electron affinity were off by a mean 38% (0.51 eV, against a mark of 25%), and 11 of 12 measured signs were right. The largest error was 87% (2.6 eV), for O on diamond, where the search found a rebuilt layer that the real surface needn't have. Against nine measured enthalpies of reactions among main-group gases, the bare electronic energies were off by a mean 2% (0.16 eV) in r²SCAN+rVV10, 8% in RPBE, 5% in rev-vdW-DF2 and 2% in HSE06. Against four of tungsten's fluorides, which also lack spin–orbit coupling, r²SCAN+rVV10 overbound by a mean 7% (0.9 eV). Removal energies haven't been checked against measurements, and aren't etch rates. They can jump by several eV between coverages, with how well the hole heals. Of about 1,600 whose remaining atoms another calculation also reached, a fifth were over 10% lower with the rest in its lowest known form. RPBE's removal energies can be far below the others'. In one test each on Si, TiN and HfO₂, relaxing the slabs in RPBE at its own volume raised them by 1, 5 and 19% (up to 0.65 eV), which closed under a fifth of that difference. A second search, twice as hard and from another seed, ended over 0.05 eV a cell above or below the first in 3 of 78 plain overlayers, and in 33 of 76 rebuilt layers. Those 33 differed by a median 3% of the mean reaction energy (0.04 eV), and four by over 10%. On the same structures and one k-point, VASP differed from our DFT code by a mean 0.7% in both 173 reaction energies (0.01 eV) and 100 removal energies (0.03 eV). We relaxed two coverages of N on this face again in r²SCAN+rVV10, on a slab with two more free layers. That raised their mean energies from N₂ by 7 and 18% (0.10 and 0.03 eV), and moved their changes of the work function by under 10%.", "lowest_structure_in_r²SCAN+rVV10": "The added atoms lie on the surface, and break none of its back bonds.", "reaction_energies_eV (negative is downhill)": [{"reaction": "1/2 F₂(g) → F(surface)", "mean_from_the_starting_surface": {"r²SCAN+rVV10": -3.35, "RPBE": -2.73, "rev-vdW-DF2": -3.09}, "methods_on_its_sign": "they agree", "mean_from_3_to_4_in_the_cell": {"r²SCAN+rVV10": -3.35, "RPBE": -2.72, "rev-vdW-DF2": -3.09}}, {"reaction": "F(g) → F(surface)", "mean_from_the_starting_surface": {"r²SCAN+rVV10": -4.21, "RPBE": -3.71, "rev-vdW-DF2": -4.27}, "methods_on_its_sign": "they agree"}, {"reaction": "HF(g) → F(surface) + 1/2 H₂(g)", "mean_from_the_starting_surface": {"r²SCAN+rVV10": -0.54, "RPBE": -0.03, "rev-vdW-DF2": -0.38}, "methods_on_its_sign": "too near zero to tell"}], "taking_off_an_atom": {"about": "The energy to take one atom of the surface into the gas, alone or with ligands from within 5 Å. PET-MAD-S ranked up to 12 unlike atoms that have enough within that reach, mostly with only their own and the nearest others, and DFT relaxed what the easiest of those left behind. That had no further search, so each value is an upper bound on its reaction's energy in this cell. A lone atom was taken from a modified site. Bonds and moves are net changes, since a like atom can drop into the hole. Only these products were tried.", "from_this_surface": [{"leaves_as": "Ru(g)", "its_unpaired_electrons_in_r²SCAN+rVV10": 4, "energy_eV": {"r²SCAN+rVV10": 7.86, "RPBE": 6.82, "rev-vdW-DF2": 8.23}, "methods_on_the_sign": "they agree", "bonds_cut": {"Ru–Ru": 9, "Ru–F": 1}, "net_bonds_gained_by_the_rest": {"Ru–F": -1}, "atoms_tried": 1, "largest_move_of_the_rest_Å": 1.49, "with_the_rest_in_its_lowest_known_form": {"about": "Another calculation reached a lower structure of the remaining atoms, by taking Ru off the surface with added F (4 in the cell), in another structure of that surface. Getting there from this one may take several hops, which weren't calculated.", "energy_eV": {"r²SCAN+rVV10": 7.46, "RPBE": 6.52, "rev-vdW-DF2": 7.89}}}, {"leaves_as": "RuF₄(g)", "its_unpaired_electrons_in_r²SCAN+rVV10": 4, "energy_eV": {"r²SCAN+rVV10": 7.39, "RPBE": 5.15, "rev-vdW-DF2": 7.15}, "methods_on_the_sign": "they agree", "bonds_cut": {"Ru–Ru": 9, "Ru–F": 11}, "its_ligands": "It had 1 of its 4 ligands, and took 3 from other atoms.", "atoms_tried": 1, "largest_move_of_the_rest_Å": 0.07}], "from_the_starting_surface": [{"leaves_as": "Ru(g)", "its_unpaired_electrons_in_r²SCAN+rVV10": 4, "energy_eV": {"r²SCAN+rVV10": 8.33, "RPBE": 7.4, "rev-vdW-DF2": 8.71}, "methods_on_the_sign": "they agree", "bonds_cut": {"Ru–Ru": 9}, "atoms_tried": 1, "largest_move_of_the_rest_Å": 0.05}]}, "the_modified_layer": {"about": "All in r²SCAN+rVV10, as means over each group. For the surface's own atoms, two numbers are the values before and after the modification. Bonds are judged by distance. A back bond joins two of the starting surface's atoms, other than H and terminal groups, and counts as broken once it's 25% longer or another atom has gone into it. ICOHP (more negative for a stronger covalent bond, and not a bond energy) and the bond order ICOBI come from our DFT code's own, still provisional projection, and compare only between bonds of the same elements. Bader's charges are left out where their basins are in doubt. Löwdin's depend on the projection, and show only trends.", "added_atoms": [{"atoms": "4 F, bonded to 3 Ru, in an fcc hollow", "height_over_those_Å": 1.63, "Bader_charge_e": -0.66, "Löwdin_charge_e": -0.53, "F–Ru": {"length_Å": 2.242, "ICOHP_eV": -1.38, "ICOBI": 0.17}}], "lowest_and_highest_added_atom_over_the_starting_top_Å": [1.63, 1.63], "mean_distance_to_the_nearest_like_added_atom_Å": {"F": 4.67}, "the_surface's_atoms": [{"atoms": "12 Ru, bonded to 1 F of the added atoms", "rise_Å": -0.01, "Bader_charge_e": [-0.06, 0.17], "change_of_Löwdin_charge_e": 0.17, "back_bonds_an_atom": {"before": 9.0, "kept": 9.0}, "kept_back_bonds": {"to": "Ru", "length_Å": [2.656, 2.653], "ICOHP_eV": [-1.57, -1.5], "ICOBI": [0.358, 0.342]}}], "broken_back_bonds_in_the_cell": 0}, "levels_eV": {"work_function_before_and_after": {"r²SCAN+rVV10": [5.08, 5.83], "RPBE": [4.8, 5.51], "rev-vdW-DF2": [5.23, 5.92]}, "its_change": {"r²SCAN+rVV10": 0.75, "RPBE": 0.71, "rev-vdW-DF2": 0.69}}, "other_structures": {"others_that_r²SCAN+rVV10_relaxed_to_within_0.01_to_0.2_eV_a_cell": 3, "some_with_other_sites_or_bonds (which needn't be the next lowest)": [{"r²SCAN+rVV10_energy_above_this_one_eV_a_cell": 0.09, "added_atoms": "2 F bonded to 3 Ru, in an fcc hollow; 1 F bonded to 2 Ru; 1 F bonded to 3 Ru, in an hcp hollow. Broken bonds of the surface's own: 0."}, {"r²SCAN+rVV10_energy_above_this_one_eV_a_cell": 0.19, "added_atoms": "2 F bonded to 2 Ru; 2 F bonded to 3 Ru, in an fcc hollow. Broken bonds of the surface's own: 0."}]}, "structure": {"about": "Relaxed in r²SCAN+rVV10, in Cartesian Å, and without its 36 deepest atoms.", "cell": [[9.343, 0.0, 0.0], [-4.671, 8.091, 0.0], [0.0, 0.0, 28.0]], "added": ["F 4.67 2.70 12.07", "F -2.34 6.74 12.07", "F 0.00 2.70 12.07", "F 2.33 6.74 12.07"], "others": ["Ru 3.14 2.70 10.44", "Ru 5.44 1.37 10.44", "Ru -1.53 2.70 10.44", "Ru -1.57 5.41 10.44", "Ru 0.77 1.37 10.44", "Ru 0.80 6.74 10.44", "Ru 3.10 5.41 10.44", "Ru -3.87 6.74 10.44", "Ru -1.57 8.07 10.44", "Ru 0.77 4.03 10.44", "Ru 5.44 4.03 10.44", "Ru 3.10 8.07 10.44", "Ru -0.78 4.05 8.40", "Ru -0.77 6.74 8.40", "Ru 1.55 0.00 8.40", "Ru 6.23 0.00 8.40", "Ru 6.23 2.70 8.40", "Ru 3.89 4.05 8.40", "Ru 3.90 6.74 8.40", "Ru 8.56 1.34 8.40", "Ru 6.23 5.39 8.40", "Ru 1.56 2.70 8.40", "Ru 1.55 5.39 8.40", "Ru 3.89 1.34 8.40"]}, "run_times": ["r²SCAN+rVV10 relaxation of the starting surface in our DFT code, with other functionals' single points (60 atoms): 1,466 s on 16 vCPUs (AMD EPYC).", "r²SCAN+rVV10 relaxations of a gas in our DFT code, with other functionals' single points, 6 runs (1 to 5 atoms): 29 to 1,851 s each on 8 vCPUs (AMD EPYC).", "relaxations with the treatment undone, on the learned potential PET-MAD-S (1.6): 15 s on 32 vCPUs (Intel Xeon).", "r²SCAN+rVV10 relaxations of the surfaces that products leave behind, in our DFT code, with other functionals' single points, 2 runs (59 to 63 atoms): 719 to 2,690 s each on 32 vCPUs (AMD EPYC, Intel Xeon).", "basin hopping on the learned potentials PET-MAD-XS and PET-MAD-S (1.6), 2 runs (64 atoms): 626 to 944 s each on 16 vCPUs (AMD EPYC, Intel Xeon).", "r²SCAN+rVV10 relaxations of a coverage's candidates in our DFT code, with other functionals' single points, 2 runs (64 atoms): 1,284 to 4,546 s each on 32 vCPUs (AMD EPYC, Intel Xeon).", "relaxations with a learned potential, and not DFT (64 atoms): 1 s on one shared H100."]}